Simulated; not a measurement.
{"formula": "Mo2OsB2", "space_group": "Pnnm", "property": "relaxed structure and formation energy", "method": {"name": "r²SCAN", "program": "dft", "known_error": "On alloys and other crystals with few anions or none in our tests, it missed measured formation enthalpies by 0.05 eV per atom and volumes by 1.5% on average. Its competing phases and elements may have used any of our builds. Put on one zero, their energies agreed within 0.13 meV per atom in nine of ten, but about one magnetic run in fifty ended in another state."}, "notes": ["A learned potential took the relaxation's first steps, and DFT finished it. No distortion of lower symmetry was looked for, except any that an order of spins or orbitals brings, so the crystal may be unstable against one.", "The values with spin–orbit coupling rest on a further run, with no atom moved. All the others leave it out.", "The hull is built from a list of measured and predicted phases of these elements, in the same method. Most of those were relaxed by a learned potential and then loosely by DFT, which in a few left the potential's cell as it was.", "In our tests the cohesive energies of 22 transition metals missed by 0.4 eV per atom on average, and a compound carries its elements' errors in proportion.", "The states at the Fermi level are averaged over about 0.1 eV.", "A label such as Mo1 counts that element's sites, in the structure's order.", "The formation energy is relative to bcc Mo, hcp Os and α-rhombohedral B."], "values": {"formation_energy_eV_per_atom": -0.37, "energy_above_hull_meV_per_atom": 50, "cohesive_energy_eV_per_atom": 6.72, "band_gap_eV": 0.0, "states_at_fermi_level_per_eV_per_atom": 0.56, "unenhanced_sommerfeld_coefficient_mJ_per_K2_per_mol_of_atoms": 1.33, "density_g_per_cm3": 12.09, "volume_Å3_per_atom": 11.09, "magnetic_order": "none", "formation_energy_with_spin_orbit_eV_per_atom": -0.366, "band_gap_with_spin_orbit_eV": 0.0, "states_at_fermi_level_with_spin_orbit_per_eV_per_atom": 0.57, "dimensions_of_bonding": 3, "is_polar": false, "nearest_neighbours_Å": {"B–B": 1.86, "Os–B": 2.17, "Mo–B": 2.29}, "neighbours": {"Mo1": "7 B (2 at 2.31, 4 at 2.32 and 1 at 2.59 Å), 3 Os (2 at 2.79 and 1 at 2.85 Å) and 7 Mo at 2.82 to 3.13 Å", "Mo2": "5 B (2 at 2.29, 2 at 2.30 and 1 at 2.70 Å), 5 Os (4 at 2.81 and 1 at 2.89 Å) and 6 Mo at 2.82 to 3.13 Å", "Os": "3 B (2 at 2.17 and 1 at 2.46 Å, the nearest two 90° apart), 3 Os (1 at 2.71 and 2 at 3.06 Å) and 8 Mo at 2.79 to 2.89 Å", "B1": "1 B at 1.86 Å, 2 Os at 2.17 Å and 6 Mo at 2.30 to 2.70 Å", "B2": "2 B at 1.86 and 1.89 Å (116° apart), 6 Mo (2 at 2.29, 2 at 2.31 and 2 at 2.32 Å) and 1 Os at 2.46 Å"}, "lowest_mixture_of_other_formulas": [{"formula": "MoB", "space_group": "I4_1/amd", "share_of_atoms": 0.8, "formation_energy_eV_per_atom": -0.525, "structure_is_from": "the Materials Project"}, {"formula": "Os", "share_of_atoms": 0.2}], "energy_above_that_mixture_meV_per_atom": 50}, "structure": {"cell": {"a": 7.539, "b": 9.607, "c": 3.063}, "sites": [["Mo", "4g", 0.0759, 0.1392, 0], ["Mo", "4g", 0.3074, 0.8687, 0], ["Os", "4g", 0.1184, 0.6064, 0], ["B", "4g", 0.3782, 0.2664, 0], ["B", "4g", 0.3855, 0.4602, 0]], "relaxed_in": "r²SCAN", "before_relaxation": {"source": "a calculated one from the Materials Project", "space_group": "Pnnm", "cell": {"a": 7.606, "b": 9.65, "c": 3.077}, "sites": [["Mo", "4g", 0.0738, 0.1396, 0], ["Mo", "4g", 0.3083, 0.8699, 0], ["Os", "4g", 0.1187, 0.6074, 0], ["B", "4g", 0.3744, 0.2674, 0], ["B", "4g", 0.3841, 0.4608, 0]]}}, "notes_on_the_results": {"notes": ["Learned potentials relaxed some other structures of this formula and put them higher, and DFT didn't calculate them. The nearest is in space group P4/mbm, and is estimated to lie about 90 meV per atom higher.", "The relaxed crystal is itself among the listed phases, one from the Materials Project, and the Materials Project or the COD lists a sample in its space group.", "No lower state came from starting with parallel or opposed spins."]}, "run_times": {"relaxation_and_ground_state": ["r²SCAN single point, 2 runs (20 atoms): 13 s (144 k-points, light settings) and 19 s (48 k-points, spin-polarised) on 4 vCPUs (AMD EPYC).", "r²SCAN single point, 11 runs: from 9 s (20 atoms, 144 k-points, spin-polarised, light settings) to 31 s (40 atoms, 72 k-points, spin-polarised, light settings) on 16 vCPUs (AMD EPYC), summing to 2.4 min.", "r²SCAN relaxation, 2 runs (20 atoms): 13 s (180 k-points, 5 steps) and 17 s (400 k-points, 3 steps) on 16 vCPUs (AMD EPYC).", "r²SCAN single point with band energies (20 atoms, 216 k-points, bands at 198 k-points): 16 s on 16 vCPUs (AMD EPYC).", "r²SCAN single point with density of states (20 atoms, 108 k-points, 864-point k-mesh for the density of states): 13 s on 16 vCPUs (AMD EPYC).", "r²SCAN+SOC single point with density of states (20 atoms, 108 k-points, 864-point k-mesh for the density of states): 50 s on 16 vCPUs (AMD EPYC).", "Together these used 70 vCPU-minutes."]}}